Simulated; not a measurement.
{"formula": "Li2SrOs2O7", "space_group": "I4/mmm", "property": "magnetic ordering temperature, exchange couplings and magnons", "method": {"name": "r²SCAN linear response, with a classical Monte Carlo", "program": "The DFT code and UppASD 6.0.2"}, "notes": ["The spins are turned slightly, with all the electrons free to relax, and the energy is mapped on E = −Σ J e·e over pairs of unit vectors, so a positive J favours parallel spins.", "The Curie–Weiss temperature is much rougher than an ordering temperature, and can have the wrong sign where couplings compete.", "A coupling's neighbours are the number of such pairs that an atom of its first site has, on average.", "With the same couplings, quantum spins S would have mean-field and Curie–Weiss temperatures (S + 1)/S times as large as these classical ones.", "An element's sites are numbered as they come in the structure.", "The values leave out spin–orbit coupling.", "The remaining notes are on the crystal's structure and ground state.", "With spin–orbit coupling a gap in r²SCAN is usually too narrow, so it needn't be nearer the real one than the gap without.", "The magnetic orders were compared without spin–orbit coupling, which is strong on Os, and can change which is lowest.", "r²SCAN can choose the wrong magnetic order, or give one to a crystal that really has none."], "caution": "Some of these results are doubtful; see the notes after them.", "structure": {"cell": {"a": 3.859, "c": 17.935}, "sites": [["Li", "4d", 0, 0.5, 0.25], ["Sr", "2a", 0, 0, 0], ["Os", "4e", 0, 0, 0.3856], ["O", "2b", 0, 0, 0.5], ["O", "4e", 0, 0, 0.281], ["O", "8g", 0, 0.5, 0.108]], "relaxed_in": "r²SCAN", "starting_structure": "a calculated one, made by putting other elements into a structure from the Materials Project or the Crystallography Open Database and relaxing it with the learned potential PET-OMat"}, "values": {"neel_temperature_K": 572, "mean_field_temperature_K": 961, "curie_weiss_temperature_K": -834, "model_keeps_the_order": true, "magnon_bandwidth_meV": 235, "fastest_magnon_speed_km_per_s": 95, "mean_spins_with_what_they_induce_μB": {"Os": 2.27}, "chief_couplings": [{"pair": "Os–Os", "distance_Å": 3.86, "neighbours": 4, "spins": "opposed", "J_meV": -51.5}, {"pair": "Os–Os", "distance_Å": 4.1, "neighbours": 1, "spins": "opposed", "J_meV": -12.8}, {"pair": "Os–Os", "distance_Å": 5.46, "neighbours": 4, "spins": "parallel", "J_meV": 3.4}, {"pair": "Os–Os", "distance_Å": 5.58, "neighbours": 2, "spins": "parallel", "J_meV": -1.2}, {"pair": "Os–Os", "distance_Å": 5.58, "neighbours": 2, "spins": "opposed", "J_meV": -0.6}, {"pair": "Os–Os", "distance_Å": 5.63, "neighbours": 4, "spins": "parallel", "J_meV": 2.8}]}, "ground_state": {"method": "r²SCAN", "program": "dft", "energy_above_hull_meV_per_atom": 32, "magnetic_order": "antiferromagnetic"}, "notes_on_the_results": {"notes": ["In this calculation it is an insulator. The moment on O2 (0.25 μB) counts as induced, and not as a spin. Induced moments are by Hirshfeld's partitioning.", "All of one atom's couplings add up to: Os +248 meV. In such a sum each counts as positive where it favours this order. The model fades them out between 7 and 14 Å, and each sum is of the faded ones, though the chief couplings are given whole. In the model, parallel spins lie 232 meV per spin above this order, with the structure held.", "In the model this order is stable against every small turn, so no spiral, canting or other order lies lower.", "In one direction its order has next to no stiffness, since its layers or chains are hardly coupled or since couplings cancel, and a lone layer or chain of such spins never quite orders. So the Monte Carlo's figure is only an estimate: the temperature at which the order spreads across the finite sample that was simulated, or across one of its layers. Whether and where the real crystal orders would depend on its anisotropy and on quantum fluctuations, which are left out.", "The magnons are from linear spin-wave theory without anisotropy. The long waves' speed in the slowest direction couldn't be settled.", "The response is on a k-mesh of 100 points, with a smearing of 0.05 eV.", "Moments on 4d and 5d elements, here Os, often shrink when they're turned far, which this model leaves out.", "The remaining notes are on the crystal's structure and ground state.", "Without a U, the gap in r²SCAN of a compound with moments on an open d shell can be several times too narrow."]}, "run_times": {"this_property": ["r²SCAN single point (24 atoms, 75 k-points, spin-polarised, light settings): 12 s on 16 vCPUs (Intel Xeon).", "r²SCAN single point with exchange couplings (24 atoms, 100 k-points, spin-polarised): 4.2 min on 16 vCPUs (Intel Xeon).", "UppASD, classical Heisenberg Monte Carlo temperature scan with the model's ground state and spin waves (4 spins and 332 couplings per cell, supercells of some thousands of spins): 4.5 min on 2 vCPUs (AMD EPYC).", "Together these used 80 vCPU-minutes."]}}